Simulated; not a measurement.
{"formula": "Sr2GdSbO6", "space_group": "P2_1/c", "property": "dielectric response", "method": {"name": "r²SCAN finite displacements for the vibrations and the Born charges, by forces and Berry phases, and HSE06 perturbation theory for the electronic permittivity, at 0 K, in its magnetic order", "program": "dft", "known_error": "In our tests of this method on magnetic insulators in which HSE06 gave a value, most of them with a U, the electronic permittivity was typically 5% from the measured one (12 crystals, whose mean errors reached 10%), and the static one typically 7% (15, many measured at room temperature, whose mean errors reached 21%)."}, "notes": ["Perturbation theory here doesn't take r²SCAN with spin, so the electronic permittivity is HSE06's, on the same structure.", "The indices and the reflectance, at normal incidence, hold well below the gap and above the vibrations, and the polarisability is by Clausius and Mossotti's relation. A single permittivity is a mean over directions, and the single index and the reflectance follow from the mean electronic permittivity. The principal indices are listed lowest first, and the birefringence is their spread.", "Tensors have x along a and y in the plane of a and b, and a Born tensor is that of the atom at its site's listed position, with a row for each direction of the field. An element's sites are numbered in the structure's order.", "The listed frequencies are harmonic, at Γ and transverse, with each degenerate set given once. Stability away from Γ wasn't calculated.", "The values leave out spin–orbit coupling.", "The remaining notes are on the crystal's structure and ground state.", "The gap in r²SCAN is typically 20 to 30% too narrow, by our tests.", "r²SCAN can choose the wrong magnetic order, or give one to a crystal that really has none."], "caution": "The crystal's structure or ground state is in some doubt; see the notes after the results.", "structure": {"cell": {"a": 5.841, "b": 5.915, "c": 10.124, "beta": 124.95}, "sites": [["Sr", "4e", 0.2594, 0.0367, 0.7504], ["Gd", "2a", 0, 0, 0], ["Sb", "2d", 0.5, 0, 0.5], ["O", "4e", 0.1863, 0.0241, 0.2674], ["O", "4e", 0.27, 0.6962, 0.0414], ["O", "4e", 0.3525, 0.2275, 0.0449]], "relaxed_in": "r²SCAN", "starting_structure": "a calculated one from the Open Quantum Materials Database"}, "values": {"static_permittivity": 17.0, "electronic_permittivity": 3.63, "ionic_permittivity": 13.4, "refractive_index": 1.9, "principal_refractive_indices": [1.9, 1.905, 1.908], "birefringence": 0.008, "reflectance_below_the_gap": 0.097, "electronic_polarisability_Å3_per_formula_unit": 16.0, "static_permittivity_tensor": [[15.8, 0, 0.1], [0, 17.0, 0], [0.1, 0, 18.3]], "electronic_permittivity_tensor": [[3.64, 0, 0], [0, 3.63, 0], [0, 0, 3.61]], "born_charges_e": [{"site": "Sr", "mean": 2.47, "tensor": [[2.53, -0.11, -0.01], [-0.12, 2.47, 0.01], [0, 0, 2.43]]}, {"site": "Gd", "mean": 4.17, "tensor": [[4.18, -0.23, 0.35], [0.12, 4.17, 0.08], [-0.22, 0.13, 4.17]]}, {"site": "Sb", "mean": 4.94, "tensor": [[4.9, -0.2, -0.32], [0.13, 4.97, -0.05], [0.23, -0.12, 4.94]]}, {"site": "O1", "mean": -2.35, "tensor": [[-1.94, -0.05, -0.06], [-0.11, -1.78, 0.01], [-0.03, 0, -3.32]]}, {"site": "O2", "mean": -2.35, "tensor": [[-2.59, 0.74, 0.01], [0.74, -2.62, 0.07], [0, 0.02, -1.83]]}, {"site": "O3", "mean": -2.34, "tensor": [[-2.53, -0.71, 0.04], [-0.75, -2.64, 0.06], [0.02, 0.1, -1.83]]}], "infrared_active_frequencies_cm-1": [86, 90, 100, 110, 121, 127, 131, 144, 145, 176, 185, 186, 194, 199, 206, 247, 255, 269, 272, 301, 323, 328, 342, 352, 371, 383, 449, 580, 581, 585, 591, 595, 598], "permittivity_that_each_adds": [0.0, 0.15, 0.33, 0.99, 0.24, 0.0, 1.11, 0.82, 0.71, 0.73, 1.44, 1.65, 0.87, 0.34, 0.03, 0.02, 0.01, 0.06, 0.07, 0.23, 0.05, 0.79, 0.82, 0.94, 0.04, 0.01, 0.01, 0.05, 0.09, 0.2, 0.29, 0.06, 0.27], "other_optical_frequencies_cm-1": [103, 112, 114, 124, 140, 147, 150, 162, 173, 209, 253, 256, 340, 366, 393, 401, 405, 434, 549, 553, 554, 683, 717, 729], "highest_polar_longitudinal_frequency_cm-1": 708}, "measured": ["Measured on Sr2GdSbO6 (tetragonal): static permittivity 10.9 (at 1 MHz)."], "ground_state": {"method": "r²SCAN", "program": "dft", "energy_above_hull_meV_per_atom": 0, "magnetic_order": "antiferromagnetic", "kind_of_order_is_decided_in_this_method": false}, "notes_on_the_results": {"notes": ["Of the 13.4 that the ions add to the mean permittivity, 1.65 comes from the vibration at 186 cm⁻¹ (kinetic energy 47% Gd, 31% O and 21% Sb), 1.44 from that at 185 cm⁻¹ (59% Gd, 26% O and 11% Sb) and 1.11 from that at 131 cm⁻¹ (60% Sr, 19% Gd and 12% Sb). The lowest vibration that adds 0.1 or more is at 90 cm⁻¹ (52% Gd and 38% Sr), and adds 0.15. The polar vibrations' mean frequency, weighted by what each adds and taken over inverse squares, is 170 cm⁻¹.", "The lowest optical vibration's kinetic energy is 39% Sr, 37% Gd, 12% O and 12% Sb, and the highest one's 100% O.", "The structure's symmetry forbids piezoelectricity.", "For comparison, the crystal was relaxed again and calculated wholly in PBEsol. Its volume there is 1.1% smaller. Its gap on the k-mesh is then 3.64 eV. That gives a mean electronic permittivity of 4.21 and a static one of 18.5, with the lowest vibration at 83 cm⁻¹. That relaxation, and any run in PBEsol with phonons or Berry phases, count in this record's times, but not in its values.", "The remaining notes are on the crystal's structure and ground state.", "Learned potentials relaxed some other structures of this formula and put them higher, and DFT didn't calculate them, so one may still be lower.", "The magnetic order is undecided, since the lowest states are too close to rank with confidence.", "The gap depends on the order: in r²SCAN and on the same k-points, another state, with a net moment of 7.0 μB per formula unit, has a gap that is 0.17 eV narrower."]}, "run_times": {"this_property": ["r²SCAN finite-difference Γ-point phonons with their ground state (20 atoms, 36 k-points, spin-polarised): 9.5 min on 16 vCPUs (AMD EPYC).", "r²SCAN single point with Berry-phase polarisation, 31 runs (20 atoms, 48 k-points, spin-polarised): 11 to 22 s each on 16 vCPUs (AMD EPYC), summing to 9.1 min.", "HSE06 single point (20 atoms, 8 k-points, spin-polarised): 24 s on 16 vCPUs (AMD EPYC).", "HSE06 DFPT permittivity and Born charges with their ground state (20 atoms, 8 k-points, further k-points of its own for the field's response, spin-polarised): 8.3 min on 16 vCPUs (AMD EPYC).", "PBEsol single point (20 atoms, 36 k-points, spin-polarised): 19 s on 4 vCPUs (AMD EPYC).", "PBEsol single point (20 atoms, 150 k-points, spin-polarised): 22 s on 16 vCPUs (AMD EPYC).", "PBEsol relaxation (20 atoms, 36 k-points, spin-polarised, 5 steps): 13 s on 16 vCPUs (AMD EPYC).", "PBEsol single point with band energies, 2 runs (20 atoms, 150 k-points, spin-polarised): 27 s (bands at 60 k-points) and 31 s (bands at 147 k-points) on 16 vCPUs (AMD EPYC).", "PBEsol DFPT Γ-point phonons, permittivity and Born charges with their ground state (20 atoms, 36 k-points, further k-points of its own for the field's response, spin-polarised): 1.8 min on 16 vCPUs (AMD EPYC).", "Together these used 8.2 vCPU-hours."]}}